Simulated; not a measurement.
{"material": "Cr₃Ge on InP(110)", "family": "metallic compounds on III–V and II–VI semiconductors", "design": {"semiconductor": "InP", "face": "(110)", "contact": "Cr3Ge"}, "name": "Cr₃Ge on InP(110)", "semiconductor": "InP", "semiconductor_face": "(110)", "contact": "Cr3Ge", "contact_structure": "A15", "contact_space_group": "Pm-3n", "spin": "none, so any magnetic order is left out", "terminating_element": null, "segregated_element": null, "method": "Periodic cells of alternating semiconductor and contact, each with two interfaces and its own orientation of the contact, which takes the strain. The learned potential PET-MAD chose each cell's endings and arrangement. Our DFT code then relaxed all but the semiconductor's middle in r²SCAN (PAW, 480 eV). A barrier joins r²SCAN's Fermi level to the bulk's HSE06 band edges through the electrostatic potential in that middle, with spin–orbit coupling in the valence edge. It and the interface energy are means of the cell's two interfaces. The interface energy is against the bulk semiconductor and the strained contact, whose strain energy is the learned potential's, at the chemical potentials given, which are in the middle of any range that is left free, and against the pure element for any added atoms. That with no reservoir has each cell at the potentials that favour it least, of those that the two crystals allow. A relaxation has settled once its forces are under 0.12 eV/Å and the next step promises under 0.03 eV, or once they are under 0.35 eV/Å and two steps have gained under 0.03 eV.", "check_against_measurements": {"summary": "This method failed its comparison with measurements on such contacts. Against 47 published barriers of cleanly laid contacts on III–V crystals, nearly all pure metals and two on an antimony-covered face, it was 0.30 eV off (root mean square), and 0.19 eV too low on average. The difference between two contacts on one crystal was 0.22 eV off, which is worse than the 0.17 eV of predicting none, though the difference between two semiconductors under one metal did beat that. These compounds, the ordered alloys and interface energies are unchecked. So these values are this method's, and aren't known to be a real contact's.", "properties": {}}, "notes": ["with one cell, the barrier is that of the arrangement found, and another search could give a different one", "every interface is clean and at 0 K; the search lets the outer 3 to 4 Å of each crystal mix, which for a reactive metal can take up most or all of the contact, as that may be only 11 Å thick", "the search is short and can miss the lowest arrangement, and the barriers have no image lowering or band bending", "the k-mesh is shifted to leave out the zone's centre, so states at a band's very edge aren't sampled; a negative barrier means that the Fermi level lies in the band, and its size is rough", "VASP supplied the band edges' small steps from the k-mesh to the true extrema, and the spin–orbit shift"], "electron_barrier_eV": 0.17, "hole_barrier_eV": 1.17, "hse06_band_gap_eV": 1.34, "interface_energy_J_per_m2": 1.59, "interface_energy_with_no_reservoir_J_per_m2": 1.76, "values_are": "means over the cells", "cells_without_a_result": 0, "barrier_standard_error_eV": 0.14, "barrier_standard_error_is": "from the 0.14 eV by which such a contact's cells usually scatter", "chemical_potentials_against_the_elements_eV": {"In": -0.38, "P": -0.38, "Cr": -0.07, "Ge": -0.22}, "cells": [{"contact_face": "(110)", "contact_strains_percent": [6.0, 6.0], "area_angstrom2": 98.6, "formula": "Cr85Ge24In48P51", "electron_barrier_eV": 0.17, "hole_barrier_eV": 1.17, "interface_energy_J_per_m2": 1.59, "k_mesh": [4, 2, 1], "largest_force_eV_per_angstrom": 0.102, "relaxation_settled": true, "thickest_mixed_layer_angstrom": 0.0, "contact_atoms": 109, "contact_atoms_over_3.6_angstrom_from_the_semiconductors": 70, "structure_from_the_learned_potential": {"lattice_angstrom": [[8.349, 0.0, 0.0], [0.0, 11.807, 0.0], [-3.252, 5.235, 39.045]], "species": ["Cr", "Cr", "Cr", "Cr", "Cr", "Cr", "Ge", "Ge", "Ge", "Ge", "Ge", "Ge", "Cr", "Cr", "Cr", "Cr", "Cr", "Cr", "Cr", "Cr", "Cr", "Cr", "Cr", "Cr", "Cr", "Cr", "Cr", "P", "P", "P", "In", "In", "In", "In", "P", "P", "In", "In", "P", "P", "In", "P", "P", "In", "P", "P", "In", "P", "In", "P", "In", "In", "In", "In", "In", "In", "P", "P", "P", "P", "In", "In", "In", "In", "P", "P", "P", "P", "In", "In", "In", "In", "P", "P", "P", "P", "In", "In", "In", "In", "P", "P", "P", "P", "In", "In", "In", "In", "P", "P", "P", "P", "In", "In", "In", "In", "P", "P", "P", "P", "In", "In", "P", "In", "In", "P", "P", "P", "P", "In", "P", "In", "P", "In", "P", "In", "In", "In", "P", "In", "In", "P", "P", "P", "P", "P", "Cr", "Cr", "Cr", "Cr", "Cr", "Cr", "Cr", "Cr", "Cr", "Cr", "Cr", "Cr", "Cr", "Cr", "Cr", "Cr", "Ge", "Ge", "Ge", "Ge", "Ge", "Ge", "Cr", "Cr", "Cr", "Cr", "Cr", "Cr", "Cr", "Cr", "Cr", "Cr", "Cr", "Cr", "Cr", "Cr", "Cr", "Cr", "Cr", "Cr", "Ge", "Ge", "Ge", "Ge", "Ge", "Ge", "Cr", "Cr", "Cr", "Cr", "Cr", "Cr", "Cr", "Cr", "Cr", "Cr", "Cr", "Cr", "Cr", "Cr", "Cr", "Cr", "Cr", "Cr", "Ge", "Ge", "Ge", "Ge", "Ge", "Ge", "Cr", "Cr", "Cr", "Cr", "Cr", "Cr", "Cr", "Cr", "Cr", "Cr", "Cr", "Cr"], "cartesian_positions_angstrom": [[6.069, 4.193, -15.687], [5.932, 7.044, -15.616], [3.255, 10.974, -15.589], [3.176, 8.049, -15.509], [0.376, 0.145, -15.52], [0.543, 3.221, -15.502], [6.724, 1.711, -14.957], [2.546, 1.605, -14.943], [1.077, 9.565, -14.863], [3.9, 5.59, -14.802], [8.09, 5.66, -14.783], [5.354, 9.528, -14.705], [4.563, 3.101, -14.233], [7.366, 11.109, -14.101], [4.657, 0.274, -14.116], [1.835, 4.048, -14.076], [7.455, 8.098, -14.007], [1.79, 7.126, -13.891], [3.138, 9.612, -13.506], [7.406, 3.554, -13.424], [0.527, 1.703, -13.429], [5.99, 5.536, -13.309], [1.933, 11.513, -13.326], [4.683, 7.494, -13.286], [3.379, 2.158, -12.685], [6.135, 1.269, -12.644], [0.56, 8.637, -12.589], [5.433, 3.435, -12.143], [6.607, 7.488, -11.899], [2.822, 8.044, -11.911], [3.392, 5.214, -11.903], [0.205, 5.546, -11.853], [7.905, 11.184, -11.54], [4.257, 11.365, -11.563], [7.824, 2.246, -11.486], [1.705, 1.238, -11.424], [6.293, 8.618, -9.487], [2.174, 8.803, -9.453], [0.084, 4.611, -9.368], [4.026, 4.51, -9.378], [6.269, 3.223, -9.381], [8.348, 10.158, -9.302], [4.282, 10.233, -9.328], [2.029, 2.912, -9.309], [6.283, 1.539, -7.403], [2.089, 7.421, -7.314], [8.33, 11.802, -7.307], [6.231, 7.323, -7.296], [4.239, 11.805, -7.305], [2.102, 1.406, -7.278], [4.116, 5.906, -7.272], [0.021, 5.96, -7.244], [2.087, 2.952, -5.218], [2.087, 8.855, -5.218], [6.262, 2.952, -5.218], [6.262, 8.855, -5.218], [0.0, 10.331, -5.218], [0.0, 4.428, -5.218], [4.174, 10.331, -5.218], [4.174, 4.428, -5.218], [4.174, 5.904, -3.131], [4.174, 0.0, -3.131], [0.0, 5.904, -3.131], [0.0, 0.0, -3.131], [2.087, 1.476, -3.131], [2.087, 7.38, -3.131], [6.262, 1.476, -3.131], [6.262, 7.38, -3.131], [6.262, 8.855, -1.044], [6.262, 2.952, -1.044], [2.087, 8.855, -1.044], [2.087, 2.952, -1.044], [4.174, 4.428, -1.044], [4.174, 10.331, -1.044], [0.0, 4.428, -1.044], [0.0, 10.331, -1.044], [0.0, 0.0, 1.044], [0.0, 5.904, 1.044], [4.174, 0.0, 1.044], [4.174, 5.904, 1.044], [6.262, 7.38, 1.044], [6.262, 1.476, 1.044], [2.087, 7.38, 1.044], [2.087, 1.476, 1.044], [2.087, 2.952, 3.131], [2.087, 8.855, 3.131], [6.262, 2.952, 3.131], [6.262, 8.855, 3.131], [0.0, 10.331, 3.131], [0.0, 4.428, 3.131], [4.174, 10.331, 3.131], [4.174, 4.428, 3.131], [4.174, 5.904, 5.218], [4.174, 0.0, 5.218], [0.0, 5.904, 5.218], [0.0, 0.0, 5.218], [2.087, 1.476, 5.218], [2.087, 7.38, 5.218], [6.262, 1.476, 5.218], [6.262, 7.38, 5.218], [2.136, 3.01, 7.209], [6.182, 8.912, 7.229], [0.008, 4.4, 7.275], [6.269, 2.942, 7.312], [2.054, 8.822, 7.348], [8.325, 10.332, 7.355], [4.187, 4.443, 7.349], [4.117, 10.373, 7.363], [5.934, 7.201, 9.065], [8.185, 6.018, 9.239], [2.288, 1.576, 9.301], [0.268, 0.049, 9.388], [1.949, 7.407, 9.473], [4.325, 0.015, 9.467], [6.452, 1.451, 9.49], [3.97, 5.535, 9.726], [5.85, 8.49, 11.183], [5.853, 3.162, 11.292], [8.16, 4.374, 11.398], [2.093, 2.91, 11.436], [1.496, 8.556, 11.873], [0.859, 11.341, 11.934], [4.267, 10.858, 11.945], [6.941, 10.567, 12.181], [7.578, 6.716, 12.224], [3.558, 6.8, 12.232], [7.404, 0.954, 12.439], [4.056, 4.626, 12.524], [4.145, 1.379, 12.683], [1.389, 5.481, 12.689], [4.087, 8.829, 13.321], [8.29, 2.971, 13.355], [2.618, 10.867, 13.427], [6.902, 4.883, 13.435], [1.363, 1.107, 13.52], [5.527, 6.86, 13.507], [5.556, 11.427, 13.818], [5.424, 2.399, 13.969], [2.804, 3.503, 14.003], [8.352, 10.386, 14.003], [0.02, 7.341, 14.232], [2.699, 6.353, 14.269], [6.261, 8.953, 14.734], [2.063, 8.839, 14.871], [7.54, 0.996, 14.892], [4.836, 4.875, 14.912], [0.679, 4.864, 14.934], [3.441, 0.975, 14.955], [6.972, 6.446, 15.616], [4.148, 10.325, 15.57], [1.308, 11.306, 15.621], [1.336, 2.42, 15.647], [6.937, 3.48, 15.62], [4.248, 7.41, 15.685], [6.927, 10.818, 16.4], [1.371, 6.893, 16.464], [4.143, 2.95, 16.441], [8.316, 8.896, 16.417], [2.759, 4.935, 16.456], [5.523, 0.988, 16.421], [8.359, 1.502, 17.223], [2.769, 9.382, 17.222], [5.51, 5.391, 17.297], [2.745, 0.489, 17.281], [5.541, 8.37, 17.176], [8.285, 4.42, 17.261], [4.855, 10.814, 17.953], [7.623, 6.915, 17.982], [2.073, 2.978, 18.006], [0.658, 10.851, 17.995], [3.446, 6.918, 18.003], [6.24, 2.923, 17.982], [6.959, 9.392, 18.753], [1.358, 5.414, 18.73], [4.143, 1.468, 18.721], [6.892, 0.476, 18.764], [1.36, 8.386, 18.7], [4.192, 4.454, 18.723], [4.162, 8.88, 19.533], [6.921, 4.93, 19.54], [1.358, 1.004, 19.548], [5.549, 6.896, 19.542], [8.317, 2.946, 19.547], [2.771, 10.846, 19.53], [5.582, 11.364, 20.318], [8.298, 7.369, 20.347], [2.738, 3.425, 20.397], [8.276, 10.327, 20.331], [2.78, 6.431, 20.364], [5.553, 2.457, 20.362], [2.038, 8.894, 21.052], [4.847, 4.913, 21.118], [7.65, 0.99, 21.129], [6.214, 8.89, 21.107], [0.675, 4.914, 21.086], [3.475, 0.986, 21.096], [4.134, 7.396, 21.762], [6.942, 3.432, 21.826], [1.405, 11.363, 21.891], [4.122, 10.345, 21.868], [6.95, 6.42, 21.758], [1.387, 2.471, 21.877], [1.377, 6.893, 22.607], [4.108, 2.939, 22.676], [6.926, 10.841, 22.683], [2.737, 4.903, 22.662], [5.536, 0.991, 22.682], [8.327, 8.892, 22.637]]}, "structure_relaxed_in_r2scan": {"lattice_angstrom": [[8.349, 0.0, 0.0], [0.0, 11.807, 0.0], [-3.271, 5.233, 39.013]], "species": ["Cr", "Cr", "Cr", "Cr", "Cr", "Cr", "Ge", "Ge", "Ge", "Ge", "Ge", "Ge", "Cr", "Cr", "Cr", "Cr", "Cr", "Cr", "Cr", "Cr", "Cr", "Cr", "Cr", "Cr", "Cr", "Cr", "Cr", "P", "P", "P", "In", "In", "In", "In", "P", "P", "In", "In", "P", "P", "In", "P", "P", "In", "P", "P", "In", "P", "In", "P", "In", "In", "In", "In", "In", "In", "P", "P", "P", "P", "In", "In", "In", "In", "P", "P", "P", "P", "In", "In", "In", "In", "P", "P", "P", "P", "In", "In", "In", "In", "P", "P", "P", "P", "In", "In", "In", "In", "P", "P", "P", "P", "In", "In", "In", "In", "P", "P", "P", "P", "In", "In", "P", "In", "In", "P", "P", "P", "P", "In", "P", "In", "P", "In", "P", "In", "In", "In", "P", "In", "In", "P", "P", "P", "P", "P", "Cr", "Cr", "Cr", "Cr", "Cr", "Cr", "Cr", "Cr", "Cr", "Cr", "Cr", "Cr", "Cr", "Cr", "Cr", "Cr", "Ge", "Ge", "Ge", "Ge", "Ge", "Ge", "Cr", "Cr", "Cr", "Cr", "Cr", "Cr", "Cr", "Cr", "Cr", "Cr", "Cr", "Cr", "Cr", "Cr", "Cr", "Cr", "Cr", "Cr", "Ge", "Ge", "Ge", "Ge", "Ge", "Ge", "Cr", "Cr", "Cr", "Cr", "Cr", "Cr", "Cr", "Cr", "Cr", "Cr", "Cr", "Cr", "Cr", "Cr", "Cr", "Cr", "Cr", "Cr", "Ge", "Ge", "Ge", "Ge", "Ge", "Ge", "Cr", "Cr", "Cr", "Cr", "Cr", "Cr", "Cr", "Cr", "Cr", "Cr", "Cr", "Cr"], "cartesian_positions_angstrom": [[6.122, 4.195, -15.65], [5.957, 7.042, -15.577], [3.257, 10.976, -15.591], [3.246, 8.031, -15.514], [0.485, 0.155, -15.532], [0.55, 3.177, -15.552], [6.764, 1.674, -14.954], [2.62, 1.645, -14.91], [1.127, 9.546, -14.805], [3.925, 5.571, -14.793], [8.152, 5.653, -14.792], [5.368, 9.524, -14.683], [4.65, 3.095, -14.204], [7.408, 11.056, -14.144], [4.763, 0.247, -14.126], [1.883, 4.106, -14.067], [7.488, 8.097, -14.017], [1.846, 7.116, -13.9], [3.173, 9.636, -13.469], [7.489, 3.539, -13.446], [0.56, 1.674, -13.457], [6.048, 5.566, -13.284], [2.041, 11.52, -13.315], [4.762, 7.458, -13.276], [3.468, 2.094, -12.672], [6.166, 1.285, -12.621], [0.582, 8.6, -12.543], [5.507, 3.465, -12.102], [6.682, 7.498, -11.877], [2.861, 8.047, -11.899], [3.445, 5.234, -11.898], [0.281, 5.524, -11.869], [7.917, 11.183, -11.578], [4.359, 11.363, -11.571], [7.94, 2.293, -11.514], [1.728, 1.27, -11.401], [6.309, 8.588, -9.481], [2.219, 8.821, -9.452], [0.032, 4.601, -9.396], [3.952, 4.549, -9.366], [6.176, 3.268, -9.387], [8.363, 10.136, -9.343], [4.321, 10.236, -9.329], [1.988, 2.943, -9.264], [6.278, 1.553, -7.415], [2.069, 7.427, -7.308], [8.316, 11.779, -7.343], [6.224, 7.321, -7.275], [4.243, 11.807, -7.316], [2.088, 1.394, -7.273], [4.098, 5.928, -7.257], [0.009, 5.947, -7.262], [2.087, 2.952, -5.218], [2.087, 8.855, -5.218], [6.262, 2.952, -5.218], [6.262, 8.855, -5.218], [0.0, 10.331, -5.218], [0.0, 4.428, -5.218], [4.174, 10.331, -5.218], [4.174, 4.428, -5.218], [4.174, 5.904, -3.131], [4.174, 0.0, -3.131], [0.0, 5.904, -3.131], [0.0, 0.0, -3.131], [2.087, 1.476, -3.131], [2.087, 7.38, -3.131], [6.262, 1.476, -3.131], [6.262, 7.38, -3.131], [6.262, 8.855, -1.044], [6.262, 2.952, -1.044], [2.087, 8.855, -1.044], [2.087, 2.952, -1.044], [4.174, 4.428, -1.044], [4.174, 10.331, -1.044], [0.0, 4.428, -1.044], [0.0, 10.331, -1.044], [0.0, 0.0, 1.044], [0.0, 5.904, 1.044], [4.174, 0.0, 1.044], [4.174, 5.904, 1.044], [6.262, 7.38, 1.044], [6.262, 1.476, 1.044], [2.087, 7.38, 1.044], [2.087, 1.476, 1.044], [2.087, 2.952, 3.131], [2.087, 8.855, 3.131], [6.262, 2.952, 3.131], [6.262, 8.855, 3.131], [0.0, 10.331, 3.131], [0.0, 4.428, 3.131], [4.174, 10.331, 3.131], [4.174, 4.428, 3.131], [4.174, 5.904, 5.218], [4.174, 0.0, 5.218], [0.0, 5.904, 5.218], [0.0, 0.0, 5.218], [2.087, 1.476, 5.218], [2.087, 7.38, 5.218], [6.262, 1.476, 5.218], [6.262, 7.38, 5.218], [2.118, 3.014, 7.214], [6.176, 8.921, 7.235], [-0.003, 4.428, 7.295], [6.262, 2.953, 7.316], [2.065, 8.807, 7.375], [8.332, 10.317, 7.339], [4.174, 4.447, 7.342], [4.113, 10.386, 7.369], [5.873, 7.215, 9.064], [8.142, 6.079, 9.25], [2.271, 1.557, 9.282], [0.246, 0.048, 9.363], [1.922, 7.437, 9.53], [4.35, 0.047, 9.483], [6.46, 1.494, 9.466], [3.929, 5.517, 9.747], [5.764, 8.477, 11.194], [5.851, 3.138, 11.373], [8.192, 4.444, 11.43], [2.141, 2.877, 11.429], [1.533, 8.548, 11.973], [0.868, 11.395, 11.94], [4.339, 10.881, 11.98], [7.01, 10.55, 12.114], [7.586, 6.714, 12.18], [3.636, 6.824, 12.253], [7.332, 0.944, 12.527], [3.977, 4.609, 12.511], [4.114, 1.416, 12.751], [1.568, 5.325, 12.717], [4.098, 8.884, 13.373], [8.329, 2.967, 13.399], [2.632, 10.86, 13.416], [6.975, 4.904, 13.48], [1.405, 1.141, 13.54], [5.598, 6.857, 13.532], [5.692, 11.415, 13.827], [5.47, 2.357, 14.034], [2.805, 3.413, 14.078], [8.36, 10.419, 13.989], [0.061, 7.329, 14.19], [2.729, 6.415, 14.283], [6.323, 8.936, 14.749], [2.061, 8.856, 14.902], [7.609, 0.99, 14.958], [4.846, 4.855, 14.871], [0.744, 4.888, 14.966], [3.498, 0.922, 14.998], [6.967, 6.45, 15.636], [4.192, 10.271, 15.586], [1.386, 11.316, 15.654], [1.359, 2.42, 15.668], [7.003, 3.499, 15.643], [4.273, 7.41, 15.687], [6.94, 10.799, 16.403], [1.413, 6.902, 16.48], [4.17, 2.977, 16.426], [8.349, 8.861, 16.408], [2.824, 4.923, 16.484], [5.572, 0.975, 16.433], [8.395, 1.511, 17.274], [2.83, 9.371, 17.212], [5.567, 5.415, 17.251], [2.745, 0.484, 17.289], [5.593, 8.386, 17.185], [8.298, 4.411, 17.262], [4.863, 10.833, 17.962], [7.654, 6.899, 17.985], [2.115, 2.965, 18.002], [0.686, 10.819, 17.981], [3.502, 6.914, 18.006], [6.249, 2.938, 17.984], [6.979, 9.377, 18.741], [1.417, 5.42, 18.746], [4.198, 1.487, 18.766], [6.924, 0.468, 18.76], [1.387, 8.376, 18.724], [4.192, 4.446, 18.758], [4.188, 8.888, 19.526], [6.948, 4.923, 19.535], [1.385, 0.992, 19.545], [5.582, 6.88, 19.544], [8.35, 2.942, 19.535], [2.795, 10.837, 19.544], [5.601, 11.359, 20.321], [8.371, 7.378, 20.311], [2.782, 3.433, 20.352], [8.324, 10.34, 20.318], [2.784, 6.398, 20.331], [5.56, 2.451, 20.342], [2.081, 8.872, 21.058], [4.856, 4.896, 21.122], [7.667, 0.994, 21.122], [6.276, 8.878, 21.078], [0.703, 4.907, 21.077], [3.478, 0.995, 21.111], [4.208, 7.398, 21.758], [6.985, 3.456, 21.853], [1.407, 11.34, 21.876], [4.169, 10.336, 21.84], [6.966, 6.406, 21.778], [1.394, 2.471, 21.887], [1.404, 6.899, 22.58], [4.139, 2.928, 22.7], [6.953, 10.818, 22.67], [2.748, 4.896, 22.668], [5.57, 0.982, 22.666], [8.36, 8.868, 22.617]]}}], "notes_on_the_results": {"notes": ["the search could add or remove atoms at the chemical potentials given, as if from a reservoir, and the interface energy includes what that gained; had the two crystals been their only source, with pure elements left over, the same cells would give 1.76 J/m², or less if those elements reacted in turn"]}, "run_times": ["structure search with the learned potential PET-MAD (208 atoms): 924 s on 16 vCPUs (Intel Xeon).", "r²SCAN relaxation in our DFT code (208 atoms): 303 s on 60 vCPUs (AMD EPYC).", "r²SCAN single point in our DFT code (208 atoms): 418 s on 60 vCPUs (AMD EPYC)."]}